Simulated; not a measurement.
{"step": "Al(CH3CH(CH2)CH3)(CH2CHCH2)* → Al(CH3CH(CH2)CH3)* + CH2CHCH2*", "abbreviations": {"CH3CH(CH2)CH3": "isobutyl, C4H9"}, "face": "NiAl(110)", "about": "Part of a network of reactions for the thermal atomic layer deposition of NiAl on itself. The slab was cut from the crystal at rev-vdW-DF2's lattice (a = 2.881 Å), and is 6.2 Å thick, with its lowest 50% of atoms held and Al and Ni outermost. In rev-vdW-DF2 it had the lowest surface energy of 8 endings of 5 low-index faces that aren't polar, each in its smallest cell, at chemical potentials midway between those of the film's equilibria with its two neighbouring solids. In rev-vdW-DF2's tests of this slab with Cl, CO and an adatom, a finer k-mesh than the energies' moved an energy of adsorption by up to 0.02 eV (1.2%), a wider cell (where the site was the same) by 0.01 eV (1.1%), and more held layers by 0.04 eV (2.9%), where the percentages are of those energies' mean size.", "method": "Plane-wave PAW DFT in our DFT code. rev-vdW-DF2 made the structures and vibrations, from starts that learned potentials proposed, and r²SCAN+rVV10, optB88-vdW and RPBE are single points on those structures. optB88-vdW is close kin to rev-vdW-DF2, so their agreement shows little, and RPBE has no dispersion, so it binds large fragments too weakly. A star marks what is adsorbed. Each fragment is alone in its cell on a clean face, where a film that grows is crowded and rough. Energies are electronic, with no zero-point energy unless they say so. The slab is Al32Ni32, with its lowest 32 atoms held, in a cell of 0.94 nm² by 25 Å, with a dipole correction. Its k-mesh is 2×2 shifted for structures and 3×3 for energies, which are extrapolated from a Gaussian smearing of 0.2 eV. Each energy had a search for lower electronic states. rev-vdW-DF2's also tested for a magnet, and the other methods have spin only where it found one. Wavenumbers are with the slab held still, so by the reduced mass the stretch of a bond to one of its atoms is too low, by up to about half where that atom is much the lighter. Reactants and products are each at their lowest found, and apart, from runs that aren't among those timed here. Atoms count as bonded within 1.22 times the sum of their covalent radii plus 0.1 Å, and hollows of different stacking aren't told apart.", "search": "The learned potential PET-MAD began 32 scans, and refined the lowest, which it also tried at 24 other places. Another learned potential climbed from 32 copies of the lowest tops. DFT tried 3 of the lowest paths, and a lower one may exist. Moves between sites and conformers are taken to be faster than the step. One calculator jumped between all these structures, which is the likely cause of any warning on its trajectory's energy.", "known_errors": ["Against 15 barriers of small molecules on Ru, Rh, Ir and NiAl, derived from measurements (three are those of functionals that match molecular beams, one of them RPBE), the mean absolute error was 0.41 eV (46% of the mean size) in rev-vdW-DF2, 0.50 (55%) in r²SCAN+rVV10, 0.35 (39%) in optB88-vdW and 0.16 (18%) in RPBE. On average rev-vdW-DF2 put the 7 from the gas 0.56 eV (77%) too low, the 5 splittings on the surface 0.29 eV (31%) too low and the 3 recombinations 0.28 eV (22%) too high. In rev-vdW-DF2, 29 differences between them of over 0.2 eV (0.87 on average) were 58% off, and 86% had the right sign. So rev-vdW-DF2 missed our pass mark (0.2 eV and 25%, with differences under 50% off and 85% right in sign). RPBE met it. Trends between faces are barely tested. No measured case had a halogen, a precursor or a large ligand, or was on Mo or a silicide.", "In all 26 whole reactions that were checked against tabulated enthalpies (of metal halides, carbonyls and RuO₄), all four methods put the way from the gaseous precursor to the film too far uphill, by a mean 1.6 to 1.9 eV a molecule (47% to 57% of the mean size). Their spread doesn't show this error, and how it's shared among the steps is unknown.", "A random 162 steps were searched again on PET-MAD alone, about three times as hard and from another seed. In rev-vdW-DF2 its top was over 0.1 eV lower (about 14% of a typical barrier) in 24, and that much higher in 11. Only 10 of the lower ones were converged saddles that lead to the products, and those were at most 0.5 eV lower.", "As a test of the program alone, VASP made r²SCAN+rVV10 single points on the same structures for 1099 steps of smaller fragments without spin. Its barriers differed from our DFT code's by a mean 0.004 eV (0.6% of their mean size), and by at most 0.03."], "outcome": "In DFT a rough band between a minimum of the reactants and one of the products showed no saddle above both, so the top is the highest minimum on it.", "top_above_the_reactants_eV": {"rev-vdW-DF2": 0.28, "r²SCAN+rVV10": 0.11, "optB88-vdW": 0.44, "RPBE": 0.38, "range": "0.33 eV, 109% of their mean size (0.33 eV without RPBE)"}, "reaction_energy_eV": {"rev-vdW-DF2": 0.07, "r²SCAN+rVV10": -0.04, "optB88-vdW": 0.17, "RPBE": 0.01, "range": "0.21 eV, of values near zero (0.21 eV without RPBE)", "signs": "differ"}, "rates": {"about": "By transition-state theory, at kT/h over the highest in free energy of the top and the two sides, with no tunnelling, diffusion or count of equivalent paths. Where two fragments meet, a constant is per site, and is to be multiplied by both coverages. The adsorbate's atoms vibrate harmonically on a rigid slab, with imaginary modes and those under 50 cm⁻¹ raised to that, which understates the entropy of what is loosely bound.", "°C": [200, 300, 400], "forward": {"rev-vdW-DF2_zero_point_change_to_the_top_eV": -0.02, "rev-vdW-DF2_prefactor_over_the_top_at_300_°C_per_s": "4.7e+12", "log10_rate_constant_per_s": {"rev-vdW-DF2": [9.8, 10.3, 10.8], "r²SCAN+rVV10": [11.6, 11.9, 12.0], "optB88-vdW": [8.1, 9.0, 9.6], "RPBE": [8.7, 9.5, 10.0], "range": [3.5, 2.9, 2.4], "range_without_RPBE": [3.5, 2.9, 2.4]}}, "backward": {"rev-vdW-DF2_zero_point_change_to_the_top_eV": -0.02, "rev-vdW-DF2_prefactor_over_the_top_at_300_°C_per_s": "5.0e+12", "log10_rate_constant_per_s": {"rev-vdW-DF2": [10.6, 11.0, 11.3], "r²SCAN+rVV10": [11.2, 11.5, 11.8], "optB88-vdW": [10.0, 10.5, 10.9], "RPBE": [8.9, 9.6, 10.1], "range": [2.3, 1.9, 1.7], "range_without_RPBE": [1.2, 1.0, 0.9]}}}, "in_rev-vdW-DF2": {"apart": {"Al(CH3CH(CH2)CH3)(CH2CHCH2)*": "Al to 2 Al and 2 Ni; C to 1 Al", "Al(CH3CH(CH2)CH3)*": "Al to 2 Al and 2 Ni", "CH2CHCH2*": "C to 1 Ni (×2); C to 1 Al"}, "along_the_path": {"before": {"eV_against_the_top_on_the_structures_mesh": -0.24, "parting_Al1–C20_Å": 2.1, "bonded": "Al to 2 Al and 2 Ni; C to 1 Ni (×2)"}, "top": {"eV_against_the_top_on_the_structures_mesh": 0.0, "parting_Al1–C20_Å": 3.31, "bonded": "Al to 2 Al and 2 Ni; C to 1 Ni (×2); C to 1 Al"}, "after": {"eV_against_the_top_on_the_structures_mesh": 0.0, "parting_Al1–C20_Å": 3.31, "bonded": "Al to 2 Al and 2 Ni; C to 1 Ni (×2); C to 1 Al"}}, "at_the_top": {"bonds_to_the_slab_Å": {"Al1–Ni(s)": [2.36, 2.37], "Al1–Al(s)": [2.72, 2.81], "C15–Ni(s)": [2.1], "C18–Ni(s)": [2.12], "C20–Al(s)": [2.17]}, "own_bonds_Å": {"Al1–C2": 1.98, "C2–C5": 1.54, "C5–C7": 1.53, "C5–C11": 1.53, "C15–C18": 1.41, "C18–C20": 1.47}, "bader_charge_e": 0.04, "bader_charges_e": {"Al1": 1.51, "C2": -0.69, "C5": 0.09, "C7": 0.03, "C11": 0.01, "C15": -0.2, "C18": -0.11, "C20": -0.53}, "work_function_eV": {"clean": 4.89, "with_it": 4.07}, "d_band_centre_of_the_bonded_atoms_when_clean_eV": -1.53, "largest_move_of_a_slab_atom_Å": 0.29, "wavenumbers_cm-1": "23i 32 52 95 99 104 123 156 164 188 210 239 256 271 315 358 372 420 444 448 559 624 642 737 798 857 898 899 909 927 935 954 983 988 1042 1140 1146 1153 1181 1186 1302 1307 1330 1347 1364 1374 1385 1433 1437 1440 1449 1455 2726 2860 2898 2915 2930 2938 2966 2971 2975 2989 2994 3006 3011 3055", "structure_Å": "Al1 0.00 0.00 1.75; C2 0.14 -0.01 3.72; H3 0.02 -1.07 4.02; H4 -0.71 0.53 4.19; C5 1.47 0.54 4.27; H6 2.30 0.07 3.71; C7 1.65 0.19 5.75; H8 1.63 -0.90 5.90; H9 0.85 0.63 6.35; H10 2.61 0.56 6.14; C11 1.57 2.06 4.06; H12 2.53 2.45 4.43; H13 1.48 2.34 3.00; H14 0.76 2.57 4.61; C15 -4.98 1.68 2.03; H16 -5.72 0.99 2.43; H17 -5.20 2.73 2.25; C18 -3.63 1.26 2.02; H19 -3.39 0.26 2.39; C20 -2.49 2.18 1.82; H21 -1.67 2.08 2.54; H22 -2.82 3.25 1.86; Al(s) 1.63 -1.21 -0.06; Al(s) -1.77 1.28 -0.01; Ni(s) -0.93 -1.10 -0.11; Ni(s) 0.74 1.19 -0.16; Ni(s) -4.43 1.20 0.05"}}, "notes": ["Another path has a saddle in rev-vdW-DF2, at +0.14 eV from this top."], "run_times": ["a search for a fragment's poses with the learned potential PET-MAD (86 atoms): 1,497 s on 16 vCPUs (AMD EPYC).", "a search for a step's saddles with the learned potential PET-MAD (86 atoms): 1,401 s on 16 vCPUs (AMD EPYC).", "rev-vdW-DF2 search for a saddle and its ends in our DFT code, with the learned potential PET-MAD choosing the steps (86 atoms): 1,198 s on 16 vCPUs (AMD EPYC).", "rev-vdW-DF2 relaxation of a slab in our DFT code (64 atoms): 23 s on 16 vCPUs (AMD EPYC).", "rev-vdW-DF2 single point on a slab in our DFT code, with a search for lower electronic states, 3 runs (64 to 86 atoms): 12 to 314 s each on 16 vCPUs (AMD EPYC).", "r²SCAN+rVV10 single point on a slab in our DFT code, with a search for lower electronic states, 2 runs (64 to 86 atoms): 68 to 120 s each on 16 vCPUs (AMD EPYC).", "optB88-vdW single point on a slab in our DFT code, with a search for lower electronic states, 2 runs (64 to 86 atoms): 25 to 59 s each on 16 vCPUs (AMD EPYC).", "RPBE single point on a slab in our DFT code, with a search for lower electronic states, 2 runs (64 to 86 atoms): 17 to 38 s each on 16 vCPUs (AMD EPYC).", "searches for saddles and their ends with a learned potential, and not DFT (86 atoms): 20 s on one shared H100.", "rev-vdW-DF2 force constants of an adsorbate by finite differences in our DFT code, 4 runs (86 atoms): 387 to 509 s each on 16 vCPUs (AMD EPYC)."]}